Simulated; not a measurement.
{"formula": "MgTi3O6", "space_group": "R-3", "property": "effective masses", "method": {"name": "r²SCAN+U without spin–orbit coupling or phonons, as the bare bands' conductivity masses, averaged over each edge's carriers at 300 K", "program": "The DFT code and BoltzTraP2 26.3.1"}, "notes": ["A carrier's mass is the harmonic mean over directions.", "The distance to the next band is the least at one k-point, among the states within 0.1 eV of the edge.", "The moments are held in their order, which a real crystal may have lost at 300 K. Another order, even of nearly the same energy, can halve or double a heavy mass.", "These masses can depend strongly on the U, and with the same U two codes differed by a quarter in one of our tests. Real carriers in such a crystal may hop as small polarons, which are left out.", "The remaining notes are on the crystal's structure and ground state.", "r²SCAN+U can choose the wrong magnetic order, or give one to a crystal that really has none.", "A U can give moments to a compound with one d electron that really has none, as it does the metal SrVO₃, and VO₂, whose ions really pair."], "caution": "Some of these results are doubtful; see the notes after them.", "structure": {"cell": {"a": 5.225, "c": 13.781}, "sites": [["Mg", "3a", 0, 0, 0], ["Ti", "3b", 0, 0, 0.5], ["Ti", "6c", 0, 0, 0.3106], ["O", "18f", -0.003, 0.303, 0.4094]], "relaxed_in": "r²SCAN+U (U = 1.4 eV on Ti)", "starting_structure": "a calculated one from the Alexandria database"}, "values": {"electron_mass_mₑ": 4.7, "electron_masses_by_direction_mₑ": {"in the ab plane": 8.0, "along c": 2.5}, "electron_density_of_states_mass_mₑ": 12, "effective_density_of_conduction_states_at_300_K_per_cm3": 1.1e+21, "distance_to_the_next_conduction_band_of_its_spin_eV": 0.01, "hole_mass_mₑ": 13, "hole_masses_by_direction_mₑ": {"in the ab plane": 17, "along c": 8.5}, "hole_density_of_states_mass_mₑ": 19, "effective_density_of_valence_states_at_300_K_per_cm3": 2.1e+21, "distance_to_the_next_valence_band_of_its_spin_eV": 0.04}, "ground_state": {"method": "r²SCAN+U", "program": "dft", "energy_above_hull_meV_per_atom": 79, "magnetic_order": "antiferromagnetic"}, "notes_on_the_results": {"notes": ["The magnetic cell is twice as large as the crystal's primitive cell. That folds the bands, so the next band can be the same one, brought from another wavevector.", "The remaining notes are on the crystal's structure and ground state.", "Another structure of this formula, one from the Materials Project in space group Cm, lies 30 meV per atom below the crystal."], "on_the_method": {"known_error": "We have no test on magnets or on bands as narrow as its electrons' and holes', whose masses depend strongly on the functional and the U, and whose real carriers often hop as small polarons."}}, "run_times": {"this_property": ["r²SCAN+U single point with band energies, 6 runs (20 atoms, 196 k-points, spin-polarised): from 13 s (bands at 2 k-points) to 53 s (bands at 300 k-points) on 16 vCPUs (AMD EPYC), summing to 3.6 min.", "BoltzTraP2, band interpolation and Boltzmann transport (20 atoms, 16 bands, 509 irreducible k-points): 11 s on 4 vCPUs (AMD EPYC).", "Together these used 58 vCPU-minutes."]}}